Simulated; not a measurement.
{"property": "core-level binding energies and their shifts (XPS)", "surface": "Mo(110), with half a layer of O in threefold hollows (2×1)", "species": "AlMe3 (trimethylaluminium), after a reaction on the surface. It is split into C2H6Al (bonded to the surface's O) and CH3 (bonded to the surface's Mo). Within the adsorbate 1 Al–C bond opened.", "structure_from": "r²SCAN+rVV10 in our DFT code relaxed it, after a search with a learned potential. That search was for the whole adsorbate and met this product on the way, so other products may lie lower, and the barrier to it wasn't calculated. In that functional it lies at -2.70 eV from the clean slab and the free adsorbate.", "series": ["Core levels of the products of the adsorption of the methylaluminium chlorides on Mo(110), with half a layer of O in threefold hollows (2×1), changing the number of Cl", "Core levels of the products of the adsorption of compounds of Al on Mo(110), with half a layer of O in threefold hollows (2×1), changing the ligands", "Core levels of the products of the adsorption of the compounds MMe3 on Mo(110), with half a layer of O in threefold hollows (2×1), changing the central atom M", "Core levels of the products of the adsorption of AlMe3 on metals with adsorbed O, changing the metal, with its usual cover of O", "Core levels of the products of the adsorption of AlMe3 on the metals, nitrides and oxides that meet in selective deposition, changing the surface"], "slab": "The slab was cut from the bulk crystal, with 4 atomic layers. The lowest 2 are held at the bulk's places. Here its cell has 64 Mo, 8 O, Al, 3 C and 9 H in all, on 1.12 nm², which makes 0.89 of the added species per nm². The pattern of O is borrowed from W(110).", "definition": "A binding energy is the energy that takes one electron out of that atom's core shell, with the other electrons relaxed and the nuclei held, as in the main line of an X-ray photoelectron spectrum (XPS). It counts from the Fermi level. For a shift from a gas, the clean face's work function is added. A shift is this line less the other, so that a positive one is a higher binding energy. Its initial-state part is the change in the depth of the shell's Kohn–Sham level without a hole, and its final-state part is the rest, which is negative where the hole is better screened. Satellites, multiplets and vibrations are left out.", "method": "Plane-wave PAW DFT in VASP 6.6.1, in r²SCAN, RPBE and PBEsol, all on that one structure, with a cutoff of 450 eV, real-space projectors, Gaussian smearing of 0.15 eV, a Γ-centred 3×3 mesh, and the Coulomb kernel cut off across the vacuum. The PAW files are Mo_sv, O, Al_GW, C and H. Each energy is the difference of two self-consistent total energies, with and without the hole (ΔSCF). The hole is spherical and has no spin, and the rest of the core is frozen. The runs have no spin. The electron goes to the Fermi level. Our own classical correction, for a charge and its mirror image with the calculated dipole, takes out the repulsion of the hole's periodic images. Charges are Bader's, from critic2, and count the hole's own. They're only a rough guide to a shift, since a hole makes its atom's basin swell, and the border between two atoms of one element moves easily. So a species' gain of Bader electrons overstates what the hole draws from the slab, most of all where its atom is bonded to the surface. A bond here is a distance within about 0.4 Å of the sum of two covalent radii. For H that is 0.3 Å, so a line's fragment may be named without an H that bridges to the surface.", "scale": "The calculation gives only differences, so each functional is made to match one measured line of each element, which no shift depends on: Al 2p3/2 at 72.7 eV from the Fermi level in aluminium (as given by Preobrajenski et al., 2021); C 1s at 290.84 eV in CH4 gas (as given by Wang and Chong, 2025); Mo 3d5/2 at 227.9 eV from the Fermi level in molybdenum (as given by the X-Ray Data Booklet); O 1s at 539.9 eV in H2O gas (as given by Ozaki et al., 2016).", "known_errors": "Our lab check was on faces of metals, clean and with atoms or small molecules. r²SCAN missed 19 measured shifts of the substrate's own top atoms by 0.07 eV on average, or 20% of their mean size (RPBE by 0.06 eV and PBEsol by 0.06 eV), and by 0.1 at most, and had the right sign in 15 of the 15 of 0.2 eV or more. It missed 34 binding energies by 0.20 eV on average, or 0.05% (RPBE by 0.26 eV and PBEsol by 0.27 eV), and by 0.7 at most. In a change of those from one species or surface to another it missed by 0.29 eV, or 23% of the changes' mean size. That met our own marks. It had no case like this one, with such a species on this sort of substrate, so these values' errors may be larger. The scale of Al is set in a metallic crystal, and carries over to other materials less well. On such scales r²SCAN's binding energies of gases were off from measurements by -0.1 to +0.1 eV for Sn, -1.2 to -0.3 eV for Ti, -1.1 to -0.3 eV for Cr, +0.3 to +0.4 eV for Fe and +0.2 to +0.9 eV for Co (at most 0.3%), and no other element was tested. A distance between such a line and another element's has that error too, and shifts between like compounds should be surer. On the molecules by which we chose the PAW files, r²SCAN's shifts differed on average from those of all-electron PySCF, whose whole core relaxes, by 0.15 eV for Al (6%; 6 molecules; 0.09 eV in the final-state part alone), 0.05 eV for C (1%; 10 molecules; 0.03 eV in the final-state part alone), 0.17 eV for Mo (3%; 4 molecules; 0.04 eV in the final-state part alone) and 0.03 eV for O (2%; 8 molecules; 0.05 eV in the final-state part alone). In tests on Al, Cu or Ru, a line moved by 0.02 eV on average and 0.07 at most with the holes twice as far apart, at the same coverage (6 holes, in PBEsol); by 0.01 eV on average and 0.02 at most with a finer k-mesh (6 holes, in PBEsol); by 0.04 eV on average and 0.14 at most with a cutoff of 600 eV and exact projectors (6 holes, in r²SCAN). At the top of a tall species the holes' distance moved one by 0.11 eV. No thicker slab of a metal was tested. No shift of a surface species from a free molecule was checked against measurements, and such a one also has the error of the face's vacuum level. The lines are for this coverage, and include the field of the species in the other cells. In three PBEsol tests outside metals, a quarter of the coverage moved a line by 0.14 to 0.37 eV, or 14 to 27% of the species' change to the vacuum level. A line also depends on its structure: bonds 0.02 Å shorter moved one molecule's Hf 4f by 0.22 eV.", "substrate": {"about": "Its own lines are of a hole in a supercell of 64 atoms of the bulk crystal, at the slab's calculated lattice. The scales' crystals have lattices of their own, so even a pure metal's line can differ a little from the one that sets its scale.", "binding_energy_eV": {"Mo 3d5/2": {"r²SCAN": 227.9, "RPBE": 227.9, "PBEsol": 227.9}}, "clean_face's_work_function_eV": {"r²SCAN": 5.09, "RPBE": 4.9, "PBEsol": 5.16}, "work_function_with_the_species_in_r²SCAN_eV": 4.74}, "lines": [{"line": "Al 2p3/2", "atom": "Al1", "which_is": "Al in C2H6Al, bonded to 2 C, and to 2 O of the surface", "atoms_like_it_with_itself": 1, "bond_lengths_ang": {"C": [1.95, 1.96], "surface O": [1.88, 1.88]}, "height_over_the_clean_face's_outermost_heavy_atom_ang": 1.5, "binding_energy_eV": {"r²SCAN": 73.18, "RPBE": 73.21, "PBEsol": 73.09}, "shifts": [{"from": "free AlMe3's Al bonded to 3 C", "eV": {"r²SCAN": -1.06, "RPBE": -1.17, "PBEsol": -1.08}, "initial-state_part_in_r²SCAN_eV": 1.0, "final-state_part_in_r²SCAN_eV": -2.06}], "in_r²SCAN": {"bader_charge_without_and_with_the_hole_e": [2.35, 2.54], "species'_gain_of_bader_electrons_with_the_hole": 0.41, "correction_for_the_hole's_images_already_included_eV": -0.07}}, {"line": "C 1s", "atom": "C2", "which_is": "C in CH3, bonded to 3 H, and to 3 Mo of the surface", "atoms_like_it_with_itself": 1, "bond_lengths_ang": {"H": [1.1, 1.1, 1.11], "surface Mo": [2.28, 2.43, 2.66]}, "height_over_the_clean_face's_outermost_heavy_atom_ang": 0.7, "binding_energy_eV": {"r²SCAN": 283.71, "RPBE": 283.8, "PBEsol": 283.86}, "shifts": [{"from": "free AlMe3's C bonded to 3 H and Al", "eV": {"r²SCAN": -0.65, "RPBE": -0.74, "PBEsol": -0.52}, "initial-state_part_in_r²SCAN_eV": 2.39, "final-state_part_in_r²SCAN_eV": -3.04}], "in_r²SCAN": {"bader_charge_without_and_with_the_hole_e": [-0.55, -1.25], "species'_gain_of_bader_electrons_with_the_hole": 0.56, "correction_for_the_hole's_images_already_included_eV": -0.01}}, {"line": "C 1s", "atom": "C3", "which_is": "C in C2H6Al, bonded to 3 H and Al", "atoms_like_it_with_itself": 2, "bond_lengths_ang": {"H": [1.09, 1.09, 1.1], "Al": [1.95]}, "height_over_the_clean_face's_outermost_heavy_atom_ang": 2.6, "binding_energy_eV": {"r²SCAN": 283.25, "RPBE": 283.36, "PBEsol": 283.31}, "shifts": [{"from": "free AlMe3's C bonded to 3 H and Al", "eV": {"r²SCAN": -1.11, "RPBE": -1.18, "PBEsol": -1.07}, "initial-state_part_in_r²SCAN_eV": 0.55, "final-state_part_in_r²SCAN_eV": -1.66}], "in_r²SCAN": {"bader_charge_without_and_with_the_hole_e": [-0.69, -1.33], "species'_gain_of_bader_electrons_with_the_hole": 0.28, "range_of_the_like_atoms'_initial-state_shifts_from_this_one_eV": [0.0, 0.07], "correction_for_the_hole's_images_already_included_eV": -0.21}}, {"line": "Mo 3d5/2", "atom": "Mo4", "which_is": "surface Mo bonded to O and 10 Mo, and to C of the species", "atoms_like_it_with_itself": 2, "bond_lengths_ang": {"O": [2.08], "Mo": "2.61 to 3.21", "species C": [2.28]}, "height_over_the_clean_face's_outermost_heavy_atom_ang": -1.1, "binding_energy_eV": {"r²SCAN": 228.16, "RPBE": 228.12, "PBEsol": 228.11}, "shifts": [{"from": "the substrate's own line", "eV": {"r²SCAN": 0.26, "RPBE": 0.22, "PBEsol": 0.21}, "initial-state_part_in_r²SCAN_eV": 0.35, "final-state_part_in_r²SCAN_eV": -0.09}], "in_r²SCAN": {"bader_charge_without_and_with_the_hole_e": [0.58, 0.12], "correction_for_the_hole's_images_already_included_eV": 0.0}}, {"line": "O 1s", "atom": "O5", "which_is": "surface O bonded to 3 Mo, and to Al of the species", "atoms_like_it_with_itself": 2, "bond_lengths_ang": {"Mo": [2.09, 2.14, 2.2], "species Al": [1.88]}, "height_over_the_clean_face's_outermost_heavy_atom_ang": 0.2, "binding_energy_eV": {"r²SCAN": 530.76, "RPBE": 530.78, "PBEsol": 531.01}, "in_r²SCAN": {"bader_charge_without_and_with_the_hole_e": [-1.33, -0.87], "range_of_the_like_atoms'_initial-state_shifts_from_this_one_eV": [0.0, 0.11], "correction_for_the_hole's_images_already_included_eV": -0.01}}, {"line": "Mo 3d5/2", "atom": "Mo6", "which_is": "surface Mo bonded to 2 O and 10 Mo, and to C of the species", "atoms_like_it_with_itself": 1, "bond_lengths_ang": {"O": [2.05, 2.2], "Mo": "2.61 to 3.20", "species C": [2.43]}, "height_over_the_clean_face's_outermost_heavy_atom_ang": -1.1, "binding_energy_eV": {"r²SCAN": 228.37, "RPBE": 228.32, "PBEsol": 228.32}, "shifts": [{"from": "the substrate's own line", "eV": {"r²SCAN": 0.47, "RPBE": 0.42, "PBEsol": 0.43}, "initial-state_part_in_r²SCAN_eV": 0.59, "final-state_part_in_r²SCAN_eV": -0.12}], "in_r²SCAN": {"bader_charge_without_and_with_the_hole_e": [0.7, 0.24], "correction_for_the_hole's_images_already_included_eV": 0.0}}], "agreement_of_the_functionals": {"shifts_whose_sign_they_agree_on": 5, "shifts_whose_sign_they_disagree_on": 0, "their_mean_span": "0.10 eV, or 15% of the shifts' mean size"}, "clean_face's_top_atoms'_binding_energies_in_r²SCAN_eV": ["O bonded to 3 Mo, 0.0 Å deep: 530.12", "Mo bonded to 2 O and 10 Mo, 1.1 Å deep: 228.29", "Mo bonded to O and 10 Mo, 1.2 Å deep: 228.05", "Mo bonded to 14 Mo, 3.4 Å deep: 228.01"], "structure": {"about": "In Å, with z along the outward normal. The atoms with lines are numbered, and the rest of the species and the slab's nearest atoms follow.", "cell_ang": [[10.891, 0.0, 0.0], [-3.63, 10.268, 0.0], [0.0, 0.0, 22.0]], "atoms": ["Al1 0.00 0.00 0.00", "C2 1.65 3.80 -0.78", "C3 1.53 0.50 1.10", "Mo4 2.80 3.09 -2.62", "O5 -0.28 1.28 -1.34", "Mo6 0.19 3.04 -2.57", "H 2.43 0.73 0.52", "H 1.80 -0.30 1.79", "H 1.32 1.38 1.72", "C -1.71 -0.64 0.72", "H -1.71 -0.58 1.81", "H -1.91 -1.68 0.47", "H -2.57 -0.06 0.38", "H 0.68 3.50 -0.37", "H 1.78 4.86 -0.47", "H 2.40 3.23 -0.21", "O 0.58 -1.13 -1.39", "O -1.27 4.00 -1.50", "O 4.31 3.98 -1.50", "Mo 1.10 0.49 -2.69", "Mo -1.76 0.62 -2.74", "Mo 1.85 5.68 -2.65", "O 3.33 6.55 -1.52", "Mo 3.70 0.60 -2.69", "Mo 3.80 4.36 -4.83", "Mo 1.98 1.80 -4.89", "Mo -0.75 5.62 -2.64", "Mo -0.74 1.78 -4.86", "Mo 1.07 4.35 -4.87", "Mo -2.64 3.15 -2.71", "Mo 5.65 3.03 -2.65", "O 5.14 1.40 -1.52", "Mo 4.74 5.59 -2.64", "O -4.87 -1.18 -1.53", "Mo -1.64 4.35 -4.85", "Mo 4.71 1.79 -4.84", "Mo 6.41 8.28 -2.70", "Mo 3.83 8.15 -2.64", "Mo -4.34 0.45 -2.65"]}, "run_times": ["the ground state of a slab in VASP, in PBEsol and then RPBE and then r²SCAN (85 atoms): 1,945 s on 16 vCPUs (AMD EPYC).", "a core hole of a slab in VASP, in PBEsol and then RPBE and then r²SCAN, 6 runs (85 atoms): 2,156 to 4,295 s each on 16 vCPUs (AMD EPYC, Intel Xeon)."]}